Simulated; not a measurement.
{"formula": "Sr3MnTa2O9", "space_group": "P-3m1", "property": "band gap", "method": {"name": "HSE06, without phonons or spin–orbit coupling, but for the values that name the coupling", "program": "dft", "known_error": "In our tests on 44 magnetic insulators of 3d metals, HSE06 missed the measured gap, mostly an edge of absorption, by 0.7 eV on average, and was usually too wide."}, "notes": ["Whether the gap is direct is judged in the zone of the magnetic cell, which is twice as large as the crystal's primitive cell and folds its bands.", "Excitations within a partly filled d shell can absorb light far below this gap.", "That is with the moments along c, and is only an estimate, since a magnet's band edges may be other states in the two methods.", "The remaining notes are on the crystal's structure and ground state.", "r²SCAN+U can choose the wrong magnetic order, or give one to a crystal that really has none."], "structure": {"cell": {"a": 5.715, "c": 7.049}, "sites": [["Sr", "1a", 0, 0, 0], ["Sr", "2d", "1/3", "2/3", 0.338], ["Mn", "1b", 0, 0, 0.5], ["Ta", "2d", "1/3", "2/3", 0.8259], ["O", "3e", 0.5, 0, 0], ["O", "6i", 0.1717, 0.8283, 0.6779]], "relaxed_in": "r²SCAN+U (U = 1.7 eV on Mn)", "starting_structure": "a calculated one, made by putting other elements into a structure from the Materials Project or the Crystallography Open Database and relaxing it with the learned potential PET-OMat"}, "values": {"band_gap_eV": 2.93, "gap_type": "indirect", "least_direct_gap_eV": 3.06, "band_gap_with_spin_orbit_eV": 2.86, "sizes_of_the_largest_moments_within_atomic_spheres_μB": {"Mn": 4.17}}, "ground_state": {"method": "r²SCAN+U", "program": "dft", "energy_above_hull_meV_per_atom": 0, "band_gap_eV": 1.99, "band_gap_with_spin_orbit_eV": 1.92, "magnetic_order": "antiferromagnetic"}, "notes_on_the_results": {"notes": ["The gap with spin–orbit coupling is HSE06's, less the 0.07 eV that the coupling takes from the gap in r²SCAN+U on this structure."]}, "run_times": {"this_property": ["HSE06 single point with band energies (30 atoms, 18 k-points, bands at 8 k-points, spin-polarised): 73 s on 16 vCPUs (AMD EPYC)."]}}